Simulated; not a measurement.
{"formula": "Li3N", "space_group": "P6/mmm", "property": "a U for most anions' p and metals' d shells, and the gap", "method": {"name": "ACBN0, starting from the crystal as relaxed in r²SCAN", "program": "Octopus 16.4; Quantum ESPRESSO 7.5", "run_in": "PBEsol+U by ACBN0", "as_run": ["Octopus calculated a U, less its J, for each shell below, from its own orbitals and occupations by ACBN0, self-consistently in PBEsol, without spin or spin–orbit coupling and with no atom moved."], "by_quantity": ["band gap: PBEsol with ACBN0's U's"], "in_general": "ACBN0 gives most anions' p shells and most metals' filled or filling d shells a U, from their Hartree–Fock energy, self-consistently in PBEsol without spin–orbit coupling. Its orbitals aren't orthogonalised, which can change gaps by 1 eV. A magnet starts from its ground state's order, and its orbitals' states aren't searched. On 67 crystals, four magnetic, our tests missed measured gaps by 0.5 eV on average, and by up to 2.4. Octopus calculates the U's and the bands, and Quantum ESPRESSO checks the gap with the same U's. Our own scripts read the gaps from them."}, "notes": ["Octopus calculated a U, less its J, for each shell below, from its own orbitals and occupations by ACBN0, self-consistently in PBEsol, without spin or spin–orbit coupling and with no atom moved.", "Hubbard U: N 2p 7.98 eV. No other shell gets one. A state counts towards a U by its share on that shell, so the U is smaller, often by half, where the shell's band mixes with another.", "The band edges were sought on the k-mesh, and at the ground state's own edges and nearest valleys."], "structure": {"cell": {"a": 3.61, "c": 3.856}, "sites": [["Li", "1a", 0, 0, 0], ["Li", "2d", "1/3", "2/3", 0.5], ["N", "1b", 0, 0, 0.5]], "relaxed_in": "r²SCAN", "starting_structure": "a measured one from the Crystallography Open Database"}, "values": {"band_gap_by_ACBN0_in_eV": 2.9, "mean_U_of_the_most_electronegative_anion's_p_shell_by_ACBN0_in_eV": 8.0}, "notes_on_the_results": {"notes": ["Band gap: those U's give 2.90 eV (Quantum ESPRESSO, which checks it, gives 2.98 eV). It is indirect, and the least direct one is 3.26 eV. In plain PBEsol, on the same structure, the gap is 1.04 eV."]}, "run_times": {"this_calculation": ["Octopus, PBEsol ACBN0 self-consistent DFT+U ground state with a second run without U (4 atoms, 4×4×4 k-mesh, 22×22×24 real-space grid): 34 s on 16 vCPUs (AMD EPYC)."]}}